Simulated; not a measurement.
{"film": "amorphous In–Ga–Zn oxide (In:Ga:Zn = 4:2:3)", "defect": "one H in an oxygen vacancy", "method": "Plane-wave PAW DFT in VASP 6.6.1, with the potentials In_d, Ga_d_GW, Zn, O and H, at 450 eV, in a periodic amorphous cell of about 72 metal atoms, made self-consistent at the one k-point (¼, ¼, ¼). Each run begins with a rough one in PBEsol, which in a charged cell gives a BRMIX warning, as it starts from neutral atoms. Every run is a single point at a structure that r²SCAN relaxed in our DFT code, in a cell that a learned potential had quenched. A defect's structure is a minimum from a search about one site. It needn't be the lowest there, nor its charge the stable one. The cell has one defect for about 100 O, and a uniform background cancels any charge. Its O are matched to the perfect film's by the least movement, which also names any vacant site, and a distance from the defect is from the nearest of that site and its H. r²SCAN and LAK are meta-GGAs, and HSE06 is a screened hybrid. A quadrupole coupling, as NMR sees it, is C_Q = eQV_zz/h, where V_zz is the largest principal value in size of the electric field gradient at the nucleus, with the atoms at rest and no spin. η is that tensor's asymmetry, from 0 to 1, and near 1 the sign of C_Q means little. Q is 2.85783 for ²H, −25.58 for ¹⁷O, 772 for ¹¹⁵In, 107 for ⁷¹Ga and 122 for ⁶⁷Zn, in mb (Pyykkö, Mol. Phys. 116, 1328, 2018), the last good to 8%. The cores are frozen, so their polarisation is left out. The atoms described are any H, any hydroxyl's O, the nearest metal to any H on metal and, where electrons are trapped, the nearby metal or pair of metals whose spheres gain most s electrons in r²SCAN. Beside an H, those must also match the metals that hold the electrons in our DFT code. If that leaves no O or no metal, the most changed one is added, which is that within 4 Å whose 1s level the defect moves most, up or down. In, Ga and Zn count as bonded to O within 2.65, 2.35 and 2.5 Å, and to H within 2.45, 2.2 and 2.25, and H to O within 1.3.", "film's_making": "The film is modelled by 6 cubic, periodic and stoichiometric cells of 168 atoms, with no surface and no hydrogen of their own. A learned potential cooled each from a melt, at 10 K/ps from 1,900 to 700 K, at no pressure. 2 more of this film's cells were dropped for beginning to crystallise. r²SCAN relaxed the cells to zero pressure, though a cube keeps a shear stress of about 1 GPa, and aged them: it put a vacancy (neutral, and +2) or a proton at each O, or a hydride beside each metal atom, relaxed, undid that and relaxed again, and kept any form that was over 0.04 eV lower with no O–O or metal–metal bond. A wider search can still find lower ones. A sputtered or ALD film isn't made so, and its structure may differ.", "known_errors": "Against PySCF's r²SCAN with all electrons in 11 small molecules, the gradients at In, Ga and Zn were on average 10 to 12% too small with the usual potentials, and 2 to 4% with semicore ones, which free the next s and p shells. With either they were about 4% too small at O, and 3% too large at H. In four cells of amorphous InGaZnO₄, semicore potentials raised In's by 10%, Ga's by 9% and Zn's by 4%. No value here is corrected for that. In five defects' cells with the usual potentials, a cutoff of 600 eV or four k-points moved an element's in r²SCAN by under 1% on average. No larger cell was tried, and no second code has repeated a film.", "lab_check": "Against seven measured couplings of Zn, Ga and O in crystalline oxides and hydroxides, r²SCAN's median miss was 20%, which misses our bar of 15%, LAK's 20% and HSE06's 18%. r²SCAN's were 20 to 26% too small at three Ga, 43% at the one Zn, and up to 17% too large at three O. With semicore potentials, which we tried afterwards, its median miss was 18%. We found none at In or H, or in a film.", "series": "Quadrupole couplings: single H atoms in oxygen vacancies in amorphous In–Ga–Zn oxide (In:Ga:Zn = 4:2:3)", "cell": {"name": "cell 3, site 123", "atoms_with_no_defect": "In32 Ga16 Zn24 O96", "side_Å": 13.0, "film's_density_g/cm³": 6.04}, "charge": "−1", "hydrogen_is": "H on metal", "metals_about_the_vacant_site_in_the_perfect_film": "In2Zn2", "atoms_within_4_Å_of_the_defect_or_described_below,_by_their_numbers_in_this_cell,_xyz_in_Å": "the vacant site: 0.21 0.50 -0.21; H 167: 0.00 0.00 0.00; Zn 63: 1.63 -0.55 0.25; Zn 49: -0.87 0.70 1.39; In 22: -0.72 0.69 -2.04; O 86: -0.98 2.39 0.26; In 1: 1.28 2.71 -0.21; O 101: 2.40 1.19 0.96; O 128: 0.74 2.20 -2.20; O 118: -2.12 -0.72 -1.63; O 109: 0.37 -2.55 -1.16; O 74: 2.55 -0.70 -1.49; O 104: 1.72 -2.17 1.26; O 72: 0.37 0.90 2.94; Zn 56: -1.52 -2.49 -1.29; O 90: -2.47 0.06 2.20; O 127: 0.65 -0.18 -3.46; O 166: -2.29 -2.87 0.50; In 27: 2.70 1.17 -2.88; O 75: -2.14 2.18 -2.55; O 149: 3.25 2.44 -1.21; In 29: 1.27 -2.11 -2.92; Zn 61: 2.28 0.78 3.00; O 82: 0.88 3.89 1.45; Zn 71: -2.55 -1.89 2.23; In 2: 0.67 -3.85 0.41; In 5: -2.95 2.88 -0.61", "about_this_form": ["A wider search in r²SCAN has since found a lower form at this site and charge.", "In r²SCAN this form's highest filled level lies over the conduction edge or within 0.3 eV of it, so in a larger cell the band may take its electrons.", "Its H is bonded as at charge +1, and metals nearby trap the two further electrons. Except in Ga-rich films with no In, such forms nearly always lie over their site's form at +1 in HSE06, even with the Fermi level at the conduction edge."], "nuclei": [{"nucleus": "²H of atom 167", "is": "an H on metal", "neighbours_(and_how_many_O_each_metal_has)": "Zn at 1.74 Å (3 O), Zn at 1.78 Å (3 O), In at 2.27 Å (4 O); nearest O at 2.60 and 2.77 Å", "C_Q_MHz": {"r²SCAN": -0.036, "LAK": -0.037, "HSE06": -0.038}, "η": {"r²SCAN": 0.88, "LAK": 0.86, "HSE06": 0.86}}, {"nucleus": "¹⁷O of atom 101", "is": "the most changed O within 4 Å", "neighbours_(and_how_many_O_each_metal_has)": "Zn at 2.04 Å (3 O), Zn at 2.08 Å (4 O), In at 2.19 Å (6 O), In at 2.22 Å (6 O)", "from_the_defect_Å": 2.57, "in_the_perfect_film": "Zn at 2.02 Å (4 O), Zn at 2.06 Å (4 O), In at 2.11 Å (6 O), In at 2.26 Å (6 O)", "moved_from_there_Å": 0.19, "in_the_perfect_film_in_r²SCAN": {"C_Q_MHz": -1.41, "η": 0.1}, "C_Q_MHz": {"r²SCAN": 1.89, "LAK": 1.78, "HSE06": 2.04}, "η": {"r²SCAN": 0.96, "LAK": 0.99, "HSE06": 0.91}}, {"nucleus": "⁶⁷Zn of atom 63", "is": "the nearest metal to an H on metal", "neighbours": "O at 1.92, 1.97 and 2.04 Å; H at 1.74 Å; nearest metal Zn at 3.02 Å", "from_the_defect_Å": 1.74, "in_the_perfect_film": "O at 1.91, 1.95, 1.98 and 2.06 Å; nearest metal Zn at 3.08 Å", "moved_from_there_Å": 0.14, "in_the_perfect_film_in_r²SCAN": {"C_Q_MHz": -17.5, "η": 0.57}, "C_Q_MHz": {"r²SCAN": -15.0, "LAK": -15.1, "HSE06": -15.4}, "η": {"r²SCAN": 0.95, "LAK": 0.95, "HSE06": 0.92}}, {"nucleus": "¹¹⁵In of atom 5", "is": "a metal with a share of the trapped electrons", "neighbours": "O at 2.18, 2.21 and 2.21 Å; nearest metal Zn at 2.65 Å", "from_the_defect_Å": 3.98, "in_the_perfect_film": "O at 2.10, 2.12, 2.12, 2.13 and 2.20 Å; nearest metal Ga at 3.06 Å", "moved_from_there_Å": 1.12, "s_electrons_gained_in_r²SCAN": 0.22, "in_the_perfect_film_in_r²SCAN": {"C_Q_MHz": 191, "η": 0.61}, "C_Q_MHz": {"r²SCAN": 303, "LAK": 306, "HSE06": 320}, "η": {"r²SCAN": 0.86, "LAK": 0.94, "HSE06": 0.89}}], "other_atoms_within_4_Å": {"columns": "the atom (and its neighbours), its distance from the defect in Å, C_Q in MHz in the perfect film in r²SCAN, the same here in r²SCAN, LAK and HSE06, and η here in r²SCAN", "rows": ["Zn 49 (3 O and 1 H, was 4 O) 1.78 -26.8 21.6 21.8 22.0 0.80", "In 22 (4 O and 1 H, was 5 O) 2.06 -200 364 360 383 0.96", "O 86 (In2GaZn) 2.28 2.18 1.19 1.10 1.24 0.15", "In 1 (6 O) 2.46 -160 -284 -281 -300 0.80", "O 128 (In4) 2.67 -2.49 1.75 1.57 1.84 0.27", "O 118 (In2Zn) 2.77 5.65 -5.66 -5.22 -5.97 0.98", "O 109 (In2Zn) 2.83 -5.30 -5.11 -4.83 -5.38 0.83", "O 74 (In2GaZn) 2.92 -2.45 -2.31 -2.29 -2.37 0.68", "O 104 (InGaZn) 3.05 4.53 4.49 4.10 4.74 0.09", "O 72 (GaZn2) 3.10 4.73 4.44 4.20 4.57 0.35", "Zn 56 (4 O) 3.19 -19.6 18.5 18.8 18.9 0.91", "O 90 (InZn2) 3.31 5.48 5.46 5.19 5.65 0.20", "O 127 (In4) 3.35 2.03 3.03 2.77 3.21 0.44", "O 166 (InZn2) 3.71 4.83 5.04 4.73 5.26 0.55", "In 27 (7 O) 3.71 -122 -98 -98 -103 0.73", "O 75 (In4) 3.72 3.20 -1.59 -1.44 -1.77 0.23", "O 149 (In3Ga) 3.74 1.68 1.81 1.73 1.86 0.66", "In 29 (5 O) 3.82 193 221 221 231 0.45", "Zn 61 (4 O) 3.83 33.9 34.4 35.1 34.8 0.49", "O 82 (InGaZn) 3.83 4.07 4.36 4.05 4.59 0.91", "Zn 71 (4 O, was 3 O) 3.88 48.0 20.7 21.2 21.2 0.35", "In 2 (5 O) 3.93 207 190 188 200 0.88"]}, "run_times": ["r²SCAN ground state, with core levels and field gradients, in VASP, 2 runs (168 atoms): 706 to 918 s each on 16 vCPUs (AMD EPYC).", "LAK ground state, with core levels and field gradients, in VASP (168 atoms): 792 s on 16 vCPUs (Intel Xeon).", "HSE06 ground state, with core levels and field gradients, in VASP (168 atoms): 3,969 s on 16 vCPUs (AMD EPYC)."]}